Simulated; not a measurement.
{"formula": "YAcBi2O6", "space_group": "R3", "property": "spin–orbit splittings at the band edges", "method": {"name": "r²SCAN with spin–orbit coupling", "program": "dft", "known_error": "In our tests on 11 semiconductors with no atom heavier than tellurium, r²SCAN's split-off energies were typically 5% under the measured ones (in Carrier and Wei, arXiv:cond-mat/0403409), while its gaps are usually too narrow, and its spin splittings have had only one test against measurement (Sakano et al., arXiv:1205.3005)."}, "notes": ["The bands, and so the gap, were made self-consistent with spin–orbit coupling, with no atom moved.", "Coordinates of k are in the reciprocal axes of the conventional cell.", "The remaining notes are on the crystal's structure and ground state.", "With spin–orbit coupling a gap in r²SCAN is usually too narrow, so it needn't be nearer the real one than the gap without."], "values": {"r²SCAN_gap_without_the_coupling_eV": 3.53, "r²SCAN_gap_with_the_coupling_eV": 3.01, "valence_top_at": "near k = (0.34, 0.34, 0.06)", "conduction_bottom_at": "near k = (0.13, 0.37, 0.98)", "valence_spin_splitting_meV": 85, "conduction_spin_splitting_meV": 330, "conduction_spin_splitting_coefficient_α_eV_Å": 1.3}, "structure": {"cell": {"a": 6.263, "c": 14.949}, "sites": [["Y", "3a", 0, 0, 0], ["Bi", "3a", 0, 0, 0.214], ["Bi", "3a", 0, 0, 0.7111], ["Ac", "3a", 0, 0, 0.4855], ["O", "9b", 0.0392, 0.2933, 0.6159], ["O", "9b", 0.0778, 0.6688, 0.7811]], "relaxed_in": "r²SCAN", "starting_structure": "a calculated one from the Alexandria database"}, "ground_state": {"method": "r²SCAN", "program": "dft", "energy_above_hull_meV_per_atom": 109, "magnetic_order": "none"}, "notes_on_the_results": {"notes": ["Without the coupling, the conduction edge at the zone-boundary point k = (0, 0.5, 1) has three levels within 860 meV. With it, the second pair of levels there lies 542 meV higher than the first, and the third 1.40 eV higher. The closest fit to one threefold level has a split-off energy of 963 meV, with the reverse of the coupling's sign in p orbitals. That doesn't count as a value, since they may be unrelated f levels of Ac.", "Without the coupling, the valence edge isn't a threefold level that lies clear of the other bands, so it gets no split-off energy.", "Spins at the valence edge: the band's two branches lie 85 meV apart. The edge is a valley away from the k-points at which time reversal makes them meet, so it has no linear coefficient. Of such points the band comes nearest to the edge at the zone-boundary point k = (0, 0, 1.5), 88 meV lower, near which its branches part by 2αk, with α of 0.05 eV Å across [0 0 1] and under 0.05 along it.", "Spins at the conduction edge: the band's two branches lie 333 meV apart. The edge lies 0.145 Å⁻¹ from the zone-boundary point k = (0, 0.5, 1), where time reversal makes them meet, and 95 meV lower than the band there. Near that point they part by 2αk, with a linear coefficient α of 1.27 eV Å roughly along [2 −1 0], 0.30 roughly along [3 3 −1], and next to nothing at right angles to both. The spins keep mostly to one axis, roughly along [0 1 2]. Their component along it makes up 95% of their squared length, with each direction of k weighted by its splitting squared. The points that are equivalent to it, or nearly, have other axes, and over them all the share is 92%. Rashba's pattern makes up 62% of the spins' squared length, with the same weights.", "The remaining notes are on the crystal's structure and ground state.", "Without spin–orbit coupling, a wide gap in r²SCAN of an oxide of Bi is typically within about 10% of the measured edge of absorption."]}, "run_times": {"this_property": ["r²SCAN+SOC single point with band energies (10 atoms, 4×4×4 k-mesh, with a search for the band edges over many further k-points): 3.8 min on 16 vCPUs (Intel Xeon)."]}}